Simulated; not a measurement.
{"formula": "Rb4CuAgAs2", "space_group": "C2/m", "property": "refractive index and optical absorption", "method": {"name": "r²SCAN+rVV10 by independent particles, moved to HSE06's gap, without excitons, local fields, phonons or spin–orbit coupling", "program": "dft", "known_error": "In our tests on 54 crystals with direct gaps over 1.2 eV, it missed the refractive index measured below the gap by 3% on average, while Abbe numbers were about a quarter too high, and absorption near the edge was often only half the measured."}, "notes": ["The onsets share the error of HSE06's gap. In our tests on 80 compounds of Cu or Ag, HSE06 missed the measured gap by 0.35 eV on average, and was usually too narrow.", "The remaining notes are on the crystal's structure and ground state.", "The gap in r²SCAN+rVV10 is typically 20 to 30% too narrow, by our tests."], "caution": "Some of these results are doubtful; see the notes after them.", "values": {"refractive_index_at_long_wavelengths": 2.5, "electronic_permittivity": 6.24, "refractive_index_at_589_nm": 3.03, "refractive_index_at_589_nm_by_polarisation": {"along b": 2.59, "at 12° from a": 3.14, "at 11° from c": 3.31}, "birefringence_at_long_wavelengths": 0.364, "birefringence_at_589_nm": 0.721, "abbe_number": null, "onset_of_direct_absorption_at_1_per_μm_eV": 2.2, "onset_above_band_gap_eV": 0.39, "onset_of_direct_absorption_at_10_per_μm_eV": 2.5, "direct_absorption_at_589_nm_per_μm": 0.49, "efficiency_of_an_ideal_solar_cell_0.5_μm_thick_by_direct_absorption_percent": 18.4}, "structure": {"cell": {"a": 7.852, "b": 10.428, "c": 6.079, "beta": 91.76}, "sites": [["Rb", "8j", 0.144, 0.3305, 0.251], ["Cu", "2a", 0, 0, 0], ["Ag", "2c", 0, 0, 0.5], ["As", "4i", 0.2406, 0, 0.2333]], "relaxed_in": "r²SCAN+rVV10", "starting_structure": "a calculated one from the Open Quantum Materials Database"}, "ground_state": {"method": "r²SCAN+rVV10", "program": "dft", "energy_above_hull_meV_per_atom": 1, "magnetic_order": "none"}, "notes_on_the_results": {"notes": ["Every transition is moved up by 0.41 eV, which makes the least direct gap 1.80 eV, as in HSE06. That is also its band gap.", "The transition across r²SCAN+rVV10's least direct gap, at Γ, is weak: its Kane energy 2|p|²/m is 0.29 eV, as a mean over polarisations. The first transition at that point whose mean Kane energy is 1 eV or more lies 0.40 eV higher.", "Direct absorption that is under 1 per μm, but can still matter in a thick piece, begins at the least direct gap of 1.80 eV.", "Some polarisation reaches 1 per μm at 1.87 eV, and at 2.32 eV all of them do, a spread of 0.45 eV. The first polarisation lies along b and the last along a, 90° apart.", "Up to 9 eV, the mean ε₂, smoothed by 0.1 eV, has a peak of 9.5 at 3.7 eV.", "Light of 589 nm lies above the direct gap, so the index there is the real part of a complex one, which we haven't tested and which can change fast with the wavelength. The mean index rises by 0.8990 from 656 to 486 nm, for an Abbe number of 2.3, which doesn't count, since the crystal absorbs at or near those wavelengths.", "Sunlight (AM1.5G) offers 19.5 mA/cm² above the band gap of 1.80 eV, of which a film 500 nm thick on a mirror, with no reflection at its front, absorbs 13.3. With only the radiative loss of a perfect absorber with that gap, a film's efficiency would be 18.4%."]}, "run_times": {"this_property": ["HSE06 single point (8 atoms, 64 k-points): 16 s on 16 vCPUs (Intel Xeon).", "r²SCAN+rVV10 single point with independent-particle optics (8 atoms, 72 k-points, 36-point k-mesh for the optics, 96 bands, k·p interpolation between the k-points): 60 s on 4 vCPUs (Intel Xeon).", "r²SCAN+rVV10 single point with independent-particle optics (8 atoms, 72 k-points, 1 k-point for the optics, 14 empty bands): 35 s on 4 vCPUs (Intel Xeon).", "Together these used 11 vCPU-minutes."]}}